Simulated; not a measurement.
{"layers_of": "CH", "formula": "CH", "series": "Only the coverage changes.", "face": "CoAl(110)", "about": "Part of a network of reactions for the thermal atomic layer deposition of CoAl on itself. The slab was cut from the crystal at rev-vdW-DF2's lattice (a = 2.839 Å), and is 6.2 Å thick, with its lowest 50% of atoms held and Al and Co outermost. It's the face that NiAl and RhAl have lowest in rev-vdW-DF2, and its surface energy is 5% above that of CoAl's own lowest, (210), at the middle of the film's range of chemical potentials. In rev-vdW-DF2's tests of this slab with Cl, CO and an adatom, a finer k-mesh than the energies' moved an energy of adsorption by up to 0.02 eV (0.8%), a wider cell (where the site was the same) by 0.006 eV (0.3%), and more held layers by 0.04 eV (1.9%), where the percentages are of those energies' mean size. The clean slab has no moment in rev-vdW-DF2, but r²SCAN+rVV10 has a magnetic state that is 41 meV an atom lower, which isn't used.", "method": "Plane-wave PAW DFT in our DFT code. rev-vdW-DF2 made the structures and vibrations, from starts that learned potentials proposed, and r²SCAN+rVV10, optB88-vdW and RPBE are single points on those structures. optB88-vdW is close kin to rev-vdW-DF2, so their agreement shows little. RPBE has no dispersion, so it binds large fragments too weakly, to the slab and to each other. A star marks what is adsorbed. Energies are electronic, with no zero-point energy unless they say so. PET-MAD ran with D3 dispersion. The slab is Al32Co32, with its lowest 32 atoms held, in a cell of 0.91 nm² by 22.5 Å, with a dipole correction. Its k-mesh is 2×2 shifted for structures and 3×3 shifted for energies, which are extrapolated from a Gaussian smearing of 0.2 eV. Each energy had a search for lower electronic states. rev-vdW-DF2's also tested for a magnet, and the other methods have spin only where it found one. Each layer is the lowest that was found with every copy whole and touching the slab, and with no atom of the slab over about 1.8 Å from its site. It has to repeat with the cell, so an order that doesn't fit is missed. Copies may not come within bonding distance, of about 1.25 single bonds, except by metal, Si or B atoms, or as bare P. Nothing here tests a layer against breaking up, or against a compound of the film.", "known_errors": ["Against 9 binding energies of H, O and small molecules on Ru, Rh and Ir, derived from measurements, the mean absolute error was 0.33 eV (29% of the mean size) in rev-vdW-DF2, 0.49 (43%) in r²SCAN+rVV10, 0.33 (29%) in optB88-vdW and 0.29 (25%) in RPBE. In rev-vdW-DF2, all of them were too strong. RPBE's error is mostly that of NH₃ and two alkanes, which it binds too weakly or not at all. In rev-vdW-DF2, 7 differences between them of over 0.2 eV (0.61 on average) were 25% off, and 100% had the right sign. So rev-vdW-DF2 missed our pass mark (0.2 eV and 25%, with differences under 50% off and 85% right in sign). Trends between faces are barely tested. No measured case had a halogen, a precursor or a large ligand, or was on Mo or a compound.", "Against the 7 densest layers seen in vacuum on Ru and Rh, the mean absolute error was 0.10 of a layer (17% of the mean size) in rev-vdW-DF2, 0.14 (23%) in r²SCAN+rVV10, 0.10 (17%) in optB88-vdW and 0.08 (14%) in RPBE. Ours end where one more molecule binds by under 30 kT, partly at assumed temperatures, and Cl's and Br's were 56% and 31% too dense in rev-vdW-DF2, though slow sticking may limit the measured ones. Against 2 measured falls of binding with coverage on Ru, the mean absolute error was 0.18 eV (41% of the mean size) in rev-vdW-DF2, 0.15 (34%) in r²SCAN+rVV10, 0.18 (40%) in optB88-vdW and 0.07 (16%) in RPBE. So rev-vdW-DF2 met our pass mark (20% in the layers, and 0.2 eV and 50% in the falls). No measured case was of a large ligand, or on Mo or a compound.", "For 42 random fragments and faces, a search twice as long from another seed differed by 0.010 eV a copy on average over 216 counts (4% of their mean change with coverage), and 0.24 at worst, where no atom of the slab had moved by over 0.8 Å. Where one had, it was 0.037 eV a copy on average over 69 counts (11% of their mean change with coverage), and 0.23 at worst.", "In 54 random cases with no spin in the narrower cells, VASP's r²SCAN+rVV10 gave the changes in a copy's mean energy with coverage within 0.011 eV of this program's on average (2.4% of their mean size), and 0.05 eV at worst."], "search": "At each count the learned potential PET-MAD began 64 to 96 relaxations, of ordered and random arrangements and of changes to the lowest. Another learned potential also ranked the lowest, with short anneals. DFT relaxed up to 4 of each count, and a lower one may exist.", "reaction": "CH4(g) → CH* + 1.5 H2(g)", "how_to_read": "A further copy's energy is the mean for those added since the row before. Structures have z from the clean slab's highest atom. Distances between copies leave out H. Only the last listed copy vibrates, with everything else still, and it needn't be a typical one.", "clean_face_in_rev-vdW-DF2": {"sides_Å": [[9.83, 0.0], [-3.28, 9.27]], "repeats_of_its_smallest_cell": 8, "work_function_eV": 5.0, "highest_atoms_Å": "Al 4.92 6.95 -2.12; Al 0.00 6.95 -2.12; Al 3.28 4.64 -2.12; Al 6.56 2.32 -2.12; Al -1.64 4.64 -2.12; Al 1.64 2.32 -2.12; Al 1.64 9.27 -2.12; Al -3.28 9.27 -2.12; Co 5.74 4.64 -2.14; Co 0.82 4.64 -2.14; Co 4.10 2.32 -2.14; Co 4.10 9.27 -2.14; Co -0.82 2.32 -2.14; Co -0.82 9.27 -2.14; Co 2.46 6.95 -2.14; Co -2.46 6.95 -2.14; Al 6.56 5.80 0.00; Al 1.64 5.79 0.00; Al 4.92 3.48 0.00; Al 8.19 1.16 0.00; Al 0.00 3.48 0.00; Al 3.28 1.16 0.00; Al 3.28 8.11 0.00; Al -1.64 8.11 0.00; Co 4.10 5.80 -0.20; Co -0.82 5.80 -0.20; Co 2.46 3.48 -0.20; Co 5.74 1.16 -0.20; Co 7.37 3.48 -0.20; Co 0.82 1.16 -0.20; Co 0.82 8.11 -0.20; Co 5.73 8.11 -0.20"}, "layers": [{"copies": 1, "per_nm²": 1.1, "each_further_copy_eV": {"rev-vdW-DF2": 0.88, "r²SCAN+rVV10": 0.9, "optB88-vdW": 0.93, "RPBE": 1.24, "range": "0.36 eV, 36% of their mean size (0.05 eV without RPBE)", "signs": "agree"}, "in_rev-vdW-DF2": {"copies_by_their_bonds": {"C to 2 Al and 2 Co": 1}, "bonds_to_the_slab_Å": {"C–Al": "2.35 to 2.36", "C–Co": "1.82"}, "mean_bader_charge_e": -0.9, "work_function_eV": 4.83, "largest_move_of_a_slab_atom_Å": 0.11, "the_last_copy's_wavenumbers_cm-1": "207 484 632 679 695 2974", "structure_Å": "C 4.91 6.95 1.11; H 4.91 6.96 2.21"}}, {"copies": 4, "per_nm²": 4.4, "each_further_copy_eV": {"rev-vdW-DF2": 0.89, "r²SCAN+rVV10": 0.84, "optB88-vdW": 0.95, "RPBE": 1.24, "range": "0.40 eV, 41% of their mean size (0.11 eV without RPBE)", "signs": "agree"}, "mean_of_all_copies_eV": {"rev-vdW-DF2": 0.88, "r²SCAN+rVV10": 0.85, "optB88-vdW": 0.95, "RPBE": 1.24}, "in_rev-vdW-DF2": {"copies_by_their_bonds": {"C to 2 Al and 2 Co": 4}, "bonds_to_the_slab_Å": {"C–Al": "2.39 to 2.40", "C–Co": "1.82"}, "to_the_nearest_other_copy_Å": "4.92", "mean_bader_charge_e": -0.86, "work_function_eV": 4.22, "largest_move_of_a_slab_atom_Å": 0.13, "the_last_copy's_wavenumbers_cm-1": "178 483 651 719 726 2959", "structure_Å": "C 1.64 2.32 1.14; H 1.64 2.31 2.24; C 0.00 6.95 1.14; H 0.00 6.95 2.24; C 4.92 6.95 1.14; H 4.92 6.95 2.24; C 6.56 2.32 1.14; H 6.56 2.32 2.24"}}, {"copies": 6, "per_nm²": 6.6, "each_further_copy_eV": {"rev-vdW-DF2": 1.29, "r²SCAN+rVV10": 1.38, "optB88-vdW": 1.31, "RPBE": 1.76, "range": "0.47 eV, 33% of their mean size (0.09 eV without RPBE)", "signs": "agree"}, "mean_of_all_copies_eV": {"rev-vdW-DF2": 1.02, "r²SCAN+rVV10": 1.03, "optB88-vdW": 1.07, "RPBE": 1.41}, "in_rev-vdW-DF2": {"copies_by_their_bonds": {"C to 2 Al and 2 Co": 6}, "bonds_to_the_slab_Å": {"C–Al": "2.09 to 2.48", "C–Co": "1.80 to 1.95"}, "to_the_nearest_other_copy_Å": "3.04", "mean_bader_charge_e": -0.99, "work_function_eV": 4.09, "largest_move_of_a_slab_atom_Å": 0.32, "the_last_copy's_wavenumbers_cm-1": "166 506 667 723 757 2943", "structure_Å": "C 6.35 2.23 1.17; H 6.31 2.19 2.27; C 1.44 2.23 1.17; H 1.39 2.19 2.27; C 8.20 4.63 0.93; H 8.20 4.63 2.04; C 3.28 4.63 0.93; H 3.28 4.63 2.04; C 0.20 7.04 1.17; H 0.25 7.08 2.27; C 5.12 7.04 1.17; H 5.17 7.07 2.27"}}, {"copies": 8, "per_nm²": 8.8, "each_further_copy_eV": {"rev-vdW-DF2": 1.73, "r²SCAN+rVV10": 1.79, "optB88-vdW": 1.79, "RPBE": 2.17, "range": "0.44 eV, 24% of their mean size (0.06 eV without RPBE)", "signs": "agree"}, "mean_of_all_copies_eV": {"rev-vdW-DF2": 1.2, "r²SCAN+rVV10": 1.22, "optB88-vdW": 1.25, "RPBE": 1.6}, "in_rev-vdW-DF2": {"copies_by_their_bonds": {"C to 2 Al and 2 Co": 8}, "bonds_to_the_slab_Å": {"C–Al": "2.09 to 2.48", "C–Co": "1.78 to 1.96"}, "to_the_nearest_other_copy_Å": "2.75 to 2.94", "mean_bader_charge_e": -0.97, "work_function_eV": 3.77, "largest_move_of_a_slab_atom_Å": 0.28, "the_last_copy's_wavenumbers_cm-1": "164 544 633 752 867 2971", "structure_Å": "C 6.36 2.35 1.17; H 6.32 2.34 2.28; C 1.45 2.34 1.17; H 1.41 2.33 2.28; C -1.64 4.64 0.94; H -1.64 4.64 2.05; C 3.28 4.64 0.94; H 3.28 4.64 2.05; C 0.19 6.93 1.17; H 0.23 6.94 2.28; C 5.11 6.92 1.17; H 5.15 6.93 2.28; C 1.64 9.27 1.16; H 1.64 9.27 2.26; C 0.00 0.00 1.16; H -0.01 0.00 2.26"}}, {"copies": 9, "per_nm²": 9.9, "each_further_copy_eV": {"rev-vdW-DF2": 2.74, "r²SCAN+rVV10": 3.0, "optB88-vdW": 2.68, "RPBE": 3.35, "range": "0.67 eV, 23% of their mean size (0.32 eV without RPBE)", "signs": "agree"}, "mean_of_all_copies_eV": {"rev-vdW-DF2": 1.37, "r²SCAN+rVV10": 1.42, "optB88-vdW": 1.41, "RPBE": 1.8}, "in_rev-vdW-DF2": {"copies_by_their_bonds": {"C to 2 Al and 2 Co": 7, "C to 1 Al and 2 Co": 2}, "bonds_to_the_slab_Å": {"C–Al": "1.94 to 2.46", "C–Co": "1.80 to 2.10"}, "to_the_nearest_other_copy_Å": "2.70 to 2.77", "mean_bader_charge_e": -0.98, "work_function_eV": 3.96, "largest_move_of_a_slab_atom_Å": 0.32, "the_last_copy_is_bonded": "C to 2 Al and 2 Co", "the_last_copy's_wavenumbers_cm-1": "384 508 607 662 866 2972", "structure_Å": "C 6.81 2.00 1.13; H 6.65 2.05 2.22; C 9.82 0.02 1.12; H 9.77 0.06 2.22; C 4.67 7.27 1.13; H 4.82 7.22 2.22; C -1.40 4.55 1.01; H -1.50 4.66 2.10; C 1.66 9.25 1.12; H 1.70 9.21 2.22; C 1.47 2.36 1.13; H 1.43 2.38 2.24; C 0.17 6.91 1.13; H 0.21 6.89 2.24; C 3.04 4.72 1.01; H 3.14 4.62 2.10; C 5.74 4.64 1.07; H 5.74 4.64 2.17"}}, {"copies": 10, "per_nm²": 11.0, "each_further_copy_eV": {"rev-vdW-DF2": 3.04, "r²SCAN+rVV10": 3.32, "optB88-vdW": 2.98, "RPBE": 3.6, "range": "0.62 eV, 19% of their mean size (0.34 eV without RPBE)", "signs": "agree"}, "mean_of_all_copies_eV": {"rev-vdW-DF2": 1.54, "r²SCAN+rVV10": 1.61, "optB88-vdW": 1.56, "RPBE": 1.98}, "in_rev-vdW-DF2": {"copies_by_their_bonds": {"C to 1 Al and 2 Co": 8, "C to 2 Al and 2 Co": 2}, "bonds_to_the_slab_Å": {"C–Al": "1.92 to 2.06", "C–Co": "1.85 to 2.16"}, "to_the_nearest_other_copy_Å": "2.73 to 2.76", "work_function_eV": 4.05, "largest_move_of_a_slab_atom_Å": 0.28, "the_last_copy_is_bonded": "C to 1 Al and 2 Co", "the_last_copy's_wavenumbers_cm-1": "289 507 597 708 853 2978", "structure_Å": "C 4.68 7.19 1.11; H 4.75 7.17 2.21; C 2.46 0.00 1.12; H 2.46 0.00 2.22; C 1.41 2.55 1.11; H 1.47 2.54 2.21; C 0.23 6.72 1.11; H 0.16 6.73 2.21; C 9.54 0.14 1.11; H 9.57 0.08 2.21; C 1.94 9.13 1.11; H 1.91 9.19 2.21; C 5.74 4.63 1.13; H 5.74 4.64 2.22; C 6.79 2.08 1.11; H 6.72 2.09 2.21; C 8.49 4.49 1.11; H 8.46 4.55 2.21; C 2.98 4.78 1.11; H 3.01 4.72 2.21"}}], "denser_layers": "With 11 copies PET-MAD's relaxations left no such layer: two copies came within bonding distance (32 starts). DFT didn't try that count. So the last row is where the search ended, and a real layer may saturate before or after it.", "whether_the_methods_agree_on_further_copies": {"margin_eV": 0.05, "on_each_member's_sign": {"agree": 6, "disagree": 0}, "on_each_pair's_order": {"agree": 14, "disagree": 0, "too_close_to_tell": 1}}, "doubts": ["Some of these results are doubtful; see the notes after them."], "notes_on_the_results": {"doubts": ["The layer of 6 had the program's warning on its electronic state: unconfirmed nonmagnetic state.", "The layer of 8 had the program's warning on its electronic state: unconfirmed nonmagnetic state.", "The layer of 10 had the program's warning on its electronic state: unconfirmed nonmagnetic state."]}, "run_times": ["a search for a fragment's layers with the learned potential PET-MAD (88 atoms): 1,114 s on 16 vCPUs (AMD EPYC).", "anneals by molecular dynamics, and relaxations with a learned potential, and not DFT, 6 runs (66 to 84 atoms): 22 to 118 s each on one shared H100.", "relaxations with a learned potential, and not DFT, 6 runs (66 to 84 atoms): 1 s each on one shared H100.", "rev-vdW-DF2 relaxation of a slab in our DFT code, 19 runs (64 to 84 atoms): 17 to 72 s each on 16 vCPUs (AMD EPYC).", "rev-vdW-DF2 single point on a slab in our DFT code, with a search for lower electronic states, 8 runs (64 to 84 atoms): 11 to 1,551 s each on 16 vCPUs (AMD EPYC).", "r²SCAN+rVV10 single point on a slab in our DFT code, with a search for lower electronic states, 7 runs (64 to 84 atoms): 62 to 147 s each on 16 vCPUs (AMD EPYC).", "optB88-vdW single point on a slab in our DFT code, with a search for lower electronic states, 7 runs (64 to 84 atoms): 23 to 49 s each on 16 vCPUs (AMD EPYC).", "RPBE single point on a slab in our DFT code, with a search for lower electronic states, 7 runs (64 to 84 atoms): 15 to 32 s each on 16 vCPUs (AMD EPYC).", "rev-vdW-DF2 force constants of an adsorbate by finite differences in our DFT code, 6 runs (66 to 84 atoms): 140 to 193 s each on 16 vCPUs (AMD EPYC)."]}